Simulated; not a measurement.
{"formula": "CdZn3S4", "space_group": "P-43m", "property": "point defect", "of": {"defect": "Zn vacancy"}, "method": {"name": "HSE06 supercell at one k-point, with the atoms held where r²SCAN left them after a search in PBEsol, and corrected for its size", "program": "VASP 6.6.1, with our DFT code for the band gap and the permittivities, and pydefect 0.10.1 for the correction", "known_error": "This sort of defect wasn't checked systematically, but donors' levels deeper than 0.1 eV were 0.3 eV from measured ones on average, and anion vacancies' 0.5 eV; it binds localised holes less deeply than our study in r²SCAN, by up to 2 eV in the widest gaps."}, "notes": ["At a charge of 0 or above, the vacancy's holes can bond the anions around it in many ways. So further starting structures brought those anions together, or moved one towards the empty site. The most promising new structures, if any, were also relaxed in r²SCAN, and count where it finds them clearly lower. A still lower one isn't ruled out.", "Only the nearest neighbours are listed, so longer bonds may be left out.", "The remaining notes are on the crystal's structure and ground state.", "The gap in r²SCAN is typically 20 to 30% too narrow, by our tests."], "caution": "Some of these results are doubtful; see the notes after them.", "structure": {"cell": {"a": 5.511}, "sites": [["Cd", "1a", 0, 0, 0], ["Zn", "3c", 0, 0.5, 0.5], ["S", "4e", 0.2625, 0.2625, 0.2625]], "relaxed_in": "r²SCAN", "starting_structure": "a calculated one from the Materials Project"}, "values": {"host_band_gap_eV": 2.94, "stable_charges": [2, 0, -2], "transition_levels": [{"charges": "+2/0", "above_valence_band_eV": 0.65, "below_conduction_band_eV": 2.29}, {"charges": "0/-2", "above_valence_band_eV": 1.03, "below_conduction_band_eV": 1.9}]}, "ground_state": {"method": "r²SCAN", "program": "our DFT code", "energy_above_hull_meV_per_atom": 18, "magnetic_order": "none"}, "notes_on_the_results": {"notes": ["Charges from +4 to −2 were calculated, in a supercell of 48 atoms whose images lie 9.5 Å apart. There, at one mean-value k-point, away from Γ, VASP relaxed 40 defect structures with PBEsol, and then, with r²SCAN, the best at each charge that the defect held. A relaxation stops, often at its first step in the second functional, once it is predicted to gain under 4 meV more in the first or 8 meV in the second, and that gain is counted. One that runs out of steps may have up to 50 meV left. The size correction (after Kumagai and Oba) uses a static permittivity of 8.8.", "VASP then ran HSE06 on eight of the defect's structures and on the perfect cell, with the atoms held. Those are the states that were stable in r²SCAN or might become so, and the hybrid hasn't tested any other charge. The valence-band top is the perfect cell's highest level, moved by r²SCAN's step from its k-point to the true top, and the gap of 2.9 eV is HSE06's by our DFT code.", "As the Fermi level rises through the gap, the defect's charge goes from +2 to 0, then −2. (+2/0) lies 0.65 eV above the valence-band top and 2.29 eV below the conduction-band bottom. It takes more than one electron at once (negative U), and there the charge +1 lies 0.42 eV higher. (0/−2) lies 1.03 eV above the valence-band top and 1.90 eV below the conduction-band bottom. It takes more than one electron at once (negative U), and there the charge −1 lies 0.10 eV higher.", "Counting from the valence-band top, the study from r²SCAN's energies, in the same gap, has (+2/0) at 0.59 eV; (0/−1) unsettled at 0.59 eV; (−1/−2) at 1.22 eV. That study's energy at a charge of −1 isn't plain r²SCAN's, whose self-interaction tends to spread a carrier. The trapped hole's energy is taken from its orbital, as calculated in the same structure without that carrier.", "At a charge of −2, its 4 nearest S (at first 2.35 Å away) move about 0.05 Å inwards. At a charge of 0, its 4 nearest S (at first 2.35 Å away) move by up to 0.6 Å inwards, and two S have formed a bond of 2.11 Å. At a charge of +2, one S atom nearby moves 2.7 Å, into the empty site, and then has 2 S at 2.11 Å.", "With self-interaction taken out, the study in r²SCAN traps a hole 1.22 eV from the valence-band top, at a charge of −1. Methods can differ by half an eV or more on such a carrier, even on one structure.", "HSE06 often makes so wide a gap too narrow, by a few tenths of an eV or, in the widest, by over 2 eV, so levels may lie further from one edge or both than is given, and one just inside the true gap may be missed."]}, "run_times": {"this_property": ["Our DFT code, r²SCAN single point (8 atoms, 54 k-points): 9 s on 4 vCPUs (Intel Xeon).", "Our DFT code, HSE06 single point with band energies (8 atoms, 54 k-points, bands at 1 k-point): 18 s on 16 vCPUs (AMD EPYC).", "Our DFT code, r²SCAN single point with band energies (8 atoms, 108 k-points, bands at 4 k-points): 9 s on 4 vCPUs (AMD EPYC).", "Our DFT code, r²SCAN DFPT Γ-point phonons, permittivity and Born charges with their ground state (8 atoms, 5×5×5 k-mesh, further k-points of its own for the field's response): 16 s on 16 vCPUs (AMD EPYC).", "pydefect, finite-size charge corrections, 58 runs: 2 to 4 s each on 4 vCPUs, summing to 2.2 min.", "Its runs, timed or not, include those on the perfect crystal, and the semilocal search for the defect's structures."]}}